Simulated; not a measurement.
{"formula": "SnNS", "space_group": "P2_1/c", "property": "band gap under pressure", "method": {"name": "r²SCAN+rVV10, from cells of slightly less and more volume with the shape and atoms relaxed, at 0 K", "program": "dft", "known_error": "In our tests of r²SCAN on nine mostly stiff crystals without moments, the gap's dE/d ln V was on average 1.0 eV from the measured one and its dE/dP 7 meV per GPa, though a soft crystal's error per GPa can be many times that."}, "notes": ["Its molecules, chains or layers are only weakly bound to one another, so the modulus, and any slope per GPa, is rough.", "The slopes leave out spin–orbit coupling, which can change them.", "The remaining notes are on the crystal's structure and ground state.", "The gap in r²SCAN+rVV10 is typically 20 to 30% too narrow, by our tests."], "caution": "Some of these results are doubtful; see the notes after them.", "values": {"gap_slope_with_pressure_meV_per_GPa": -57.0, "gap_slope_with_log_volume_eV": 0.69, "least_direct_gap_slope_with_log_volume_eV": 0.48, "hydrostatic_bulk_modulus_GPa": 12.2}, "structure": {"cell": {"a": 9.331, "b": 4.037, "c": 8.149, "beta": 102.59}, "sites": [["Sn", "4e", 0.1607, 0.2479, 0.1648], ["N", "4e", 0.514, 0.0841, 0.0539], ["S", "4e", 0.1194, 0.7498, 0.4046]], "relaxed_in": "r²SCAN+rVV10", "starting_structure": "a calculated one from the Alexandria database"}, "ground_state": {"method": "r²SCAN+rVV10", "program": "dft", "energy_above_hull_meV_per_atom": 65, "band_gap_eV": 1.64, "band_gap_with_spin_orbit_eV": 1.59, "magnetic_order": "none"}, "notes_on_the_results": {"notes": ["With 2% less and more volume (steps of 0.02 in ln V), and the shape and atoms relaxed, the pressure changes by +0.27 and −0.22 GPa, which is a bulk modulus of 12.2 GPa. Each 1% of volume changes a by 0.69%, b by 0.17% and c by 0.12%, and the angles too.", "The r²SCAN+rVV10 gap changes by −14 meV when squeezed and by +13 meV when stretched, so dE/d ln V is 0.69 eV and dE/dP is −57.0 meV per GPa.", "The least direct gap changes by −10 meV when squeezed and by +9 meV when stretched, so its dE/d ln V is 0.48 eV and its dE/dP is −39.5 meV per GPa.", "Its elastic constants didn't settle whether the structure is mechanically stable, and these results are for it with its symmetry kept.", "A slope of under 1 eV in the volume is within the method's error, so even its sign is unsure."]}, "run_times": {"this_property": ["r²SCAN+rVV10 relaxation in a fixed cell, 9 runs (12 atoms, 120 k-points): from 8 s (4 steps) to 40 s (5 steps) on 16 vCPUs, summing to 3.2 min.", "r²SCAN+rVV10 single point with band energies, 3 runs (12 atoms): from 5 s (30 k-points, bands at 53 k-points) to 14 s (36 k-points, bands at 50 k-points) on 16 vCPUs, summing to 32 s.", "Together these used 59 vCPU-minutes."]}}